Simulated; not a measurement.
{"title": "Dissociative adsorption, on Ir(111), with a quarter layer of O in fcc hollows (2×2): Ru(EtCp)₂ dissociates at its bond to EtCp", "sort": "dissociative adsorption", "process": "Steps of this sort occur in chemical vapour and atomic layer deposition. These molecules and this surface are one of many combinations that were calculated for comparison, and need not be a working process.", "equation": "Ru(EtCp)₂ → Ru(EtCp)* + EtCp*", "notation": "A star marks what is bound to the surface. EtCp is ethylcyclopentadienyl.", "surface": "Ir(111), with a quarter layer of O in fcc hollows (2×2)", "molecules": ["Ru(EtCp)₂, bis(ethylcyclopentadienyl)ruthenium"], "series": [{"series": "on several surfaces: Ru(EtCp)₂ dissociates at its bond to EtCp", "what_changes": "the surface", "here": "Ir(111), with a quarter layer of O in fcc hollows (2×2)"}, {"series": "on Ir(111), with a quarter layer of O in fcc hollows (2×2): RuL₂ dissociates at its bond to L", "what_changes": "the ligand L", "here": "EtCp"}], "method": {"slab": "The slab was cut from the bulk crystal, with 4 atomic layers. The lowest 2 are held at the bulk's places. The cell has r²SCAN+rVV10's own lattice constants. For this record DFT relaxed all but the 32 held atoms of the slab's 68 (Ir₆₄O₄), in a periodic cell of 10.84 by 10.84 Å at 120° (1.02 nm²) that is 25 Å high.", "dft": "Plane-wave PAW DFT in our DFT code, with a cutoff of 570 eV (around which the plane waves fade out), a 3×3 mesh of k-points shifted from Γ by 0.5 and 0.5 of a step, Gaussian smearing of 0.2 eV and a dipole correction. Each gas is one molecule in a box, at the same cutoff. Structures were converged on r²SCAN+rVV10's own forces, to 0.03 eV/Å unless a doubt says otherwise, by our optimiser, in which a learned potential only chooses the next point. Each energy is then a single point with a search for lower electronic states, magnetic ones included. The values in rev-vdW-DF2 and RPBE are such single points on r²SCAN+rVV10's structures, and not those methods' own minima or saddles. RPBE has no dispersion term, so can put a state that dispersion binds, as it does a large adsorbed molecule, far too high.", "search": "Paths were searched with the potential PET-MAD (PET-MAD-S 1.6, learned from r²SCAN without spin), with D3(BJ) added. From 16 choices of reacting atoms it relaxed 314 poses with the bonds half made, tried to climb from 60 of them to saddles, and drove the bonds from 30 other starts, and found 15 paths, repeats included. The choices were of these sorts: with the molecule's Ru brought to an O atom bonded to three Ir, and its C to an Ir atom bonded to nine Ir; with the molecule's Ru brought to an O atom bonded to three Ir, and its C to an Ir atom bonded to nine Ir and one O; over one Ir atom; with the molecule's Ru brought to an Ir atom bonded to nine Ir and one O, and its C to an Ir atom bonded to nine Ir; with the molecule's Ru brought to an Ir atom bonded to nine Ir, and its C to an Ir atom bonded to nine Ir and one O; with the molecule's Ru brought to an Ir atom bonded to nine Ir and one O, and its C to an Ir atom bonded to nine Ir and one O. A second learned potential made 176 further searches for saddles and relaxed 200 poses of the adsorbed gas. The path that is given began as the second potential's proposal. 7 of the lowest paths were then tried in DFT. The record gives one that runs downhill from the gas if there is one, and otherwise the lowest, preferring those without side reactions. Each saddle has a negative curvature in DFT, and was followed down on both sides. A lower path, or another reaction altogether, may exist. Any barrier between the gas and the path's start wasn't searched for in DFT.", "zero_point_terms": "They are harmonic, from the vibrations of 17 atoms at and around the reacting bonds, with all the others held. Each is for r²SCAN+rVV10's own states, and needn't suit a method whose value is between others. None is given for a value whose free molecule isn't wholly among those atoms.", "warnings": "The optimiser's points go through the program's interface for dynamics, which can warn of a trajectory's energy whenever the search jumps to an unrelated structure. A real change of electronic state at a given structure shows against its single point, and is then listed as a doubt."}, "known_errors": ["This sort of step missed our check against measurements. Against 10 barriers from the gas to the dissociation of H₂, CH₄ and NH₃ on elemental metals, derived from experiments, r²SCAN+rVV10 was off by 0.34 eV on average (55% of their mean size), and too low in 9. Of 24 differences over 0.3 eV between those cases, r²SCAN+rVV10 had the right sign in 24, and was off by 0.26 eV (35%) on average. Most of the references are for a rigid face, where ours relaxes. That of H₂ on Ru is on the way in from the gas, where ours is a later saddle. No precursor was checked.", "In 97 random steps of this kind, searched with one potential, a second search with twice the tries found a path more than 0.1 eV lower, or one with no barrier, in 16, where barriers averaged 0.9 eV. Three slower ones hadn't ended, and neither search can find a mechanism that wasn't among its routes.", "On our structures, mostly of non-metals, VASP's single points repeated 133 of r²SCAN+rVV10's barriers to 0.008 eV on average (1% of their mean size), and 159 reaction energies to 0.012 eV (1%). A finer k-mesh moved such values by under 0.01 eV on average (under 1%), and by 0.17 eV at most.", "This covered face wasn't tested.", "Energies are electronic ones, extrapolated to no smearing, with no zero-point, thermal or entropy terms and no spin–orbit coupling. They hold for this slab and coverage, and the slab's size wasn't varied for this case."], "doubts": ["Some of these results are doubtful; see the notes after them."], "reacting_bonds": {"site_and_mechanism": "with the molecule's Ru brought to an O atom bonded to three Ir, and its C to an Ir atom bonded to nine Ir and one O (as the search began, since a pair that it drew together doesn't meet on the path)", "bonds_to_break": ["Ru69–C86", "Ru69–C87", "Ru69–C90", "Ru69–C91", "Ru69–C92"], "pairs_that_the_search_drew_together": ["Ru69–O65", "C86–Ir53"]}, "outcome": "Two saddles were found on the path.", "values": [{"quantity": "barrier, for a part of the step", "definition": "The energy of saddle 1 less that of the adsorbed complex. It's the path's largest rise from a minimum to a later saddle. The path itself starts 0.79 eV above the latter, and no barrier between those two was calculated. In RPBE, another of the path's saddles or minima gives a larger value, which is the one given.", "eV": {"r²SCAN+rVV10": 1.02, "rev-vdW-DF2": 1.01, "RPBE": 1.33}, "agreement": "The slab's 2 methods with dispersion span 0.01 eV, or 1% of r²SCAN+rVV10's value.", "zero_point_term_to_add_eV": {"r²SCAN+rVV10": -0.01}}, {"quantity": "saddle's energy from the gas, for a part of the step", "definition": "The energy of saddle 1 less that of the reactants apart. It's negative where the saddle lies below the gas's level. In RPBE, another of the path's saddles or minima gives a larger value, which is the one given.", "eV": {"r²SCAN+rVV10": -0.68, "rev-vdW-DF2": -0.37, "RPBE": 1.81}, "agreement": "The slab's 2 methods with dispersion agree on the sign, and span 0.31 eV, or 46% of r²SCAN+rVV10's value. RPBE, without dispersion, has the opposite sign to r²SCAN+rVV10."}, {"quantity": "reverse barrier, for a part of the step", "definition": "The energy of saddle 1 less that of the path's end. It's the largest such rise on the way back from the path's end. In RPBE, another of the path's saddles or minima gives a larger value, which is the one given.", "eV": {"r²SCAN+rVV10": 0.75, "rev-vdW-DF2": 0.67, "RPBE": 0.33}, "agreement": "The slab's 2 methods with dispersion span 0.08 eV, or 11% of r²SCAN+rVV10's value.", "zero_point_term_to_add_eV": {"r²SCAN+rVV10": -0.05}}, {"quantity": "largest rise", "definition": "Each method's own largest rise from one state to a later one, between the reactants and the products, among the states that it calculated. In r²SCAN+rVV10 it's from the adsorbed complex to saddle 1.", "eV": {"r²SCAN+rVV10": 1.02, "rev-vdW-DF2": 1.01, "RPBE": 1.81}, "agreement": "The slab's 2 methods with dispersion span 0.01 eV, or 1% of r²SCAN+rVV10's value.", "zero_point_term_to_add_eV": {"r²SCAN+rVV10": -0.01}}, {"quantity": "adsorption energy", "definition": "The energy of the adsorbed complex less that of the reactants apart. It's negative where the gas binds, before it reacts. Only places near the reacting sites were searched.", "eV": {"r²SCAN+rVV10": -1.7, "rev-vdW-DF2": -1.38, "RPBE": 0.48}, "agreement": "The slab's 2 methods with dispersion agree on the sign, and span 0.32 eV, or 19% of r²SCAN+rVV10's value. RPBE, without dispersion, has the opposite sign to r²SCAN+rVV10."}, {"quantity": "reaction energy", "definition": "The energy of the path's end less that of the reactants apart. It's negative where the step releases energy. The product is the minimum in which this path ends, and may not be the lowest.", "eV": {"r²SCAN+rVV10": -1.43, "rev-vdW-DF2": -1.05, "RPBE": 1.48}, "agreement": "The slab's 2 methods with dispersion agree on the sign, and span 0.38 eV, or 27% of r²SCAN+rVV10's value. RPBE, without dispersion, has the opposite sign to r²SCAN+rVV10."}, {"quantity": "reaction energy to the lowest product found", "definition": "The same equation's energy, to the lowest product of a separate search over sites and conformers, which a learned potential proposed and DFT relaxed. No path to that product was calculated. This case's series take this value. Its route or site, before it relaxed: with the molecule's Ru brought to an Ir atom bonded to nine Ir and one O, and its C to an Ir atom bonded to nine Ir and one O. In it C70 is bonded to H77, C71, C76 and Ir51; C71 is bonded to C74, C70 and C72; C74 is bonded to H83, C75 and C71; C75 is bonded to H84, C74 and C76; C76 is bonded to H85, C75, C70 and Ir62.", "eV": {"r²SCAN+rVV10": -1.9, "rev-vdW-DF2": -1.52, "RPBE": 1.2}, "agreement": "The slab's 2 methods with dispersion agree on the sign, and span 0.38 eV, or 20% of r²SCAN+rVV10's value. RPBE, without dispersion, has the opposite sign to r²SCAN+rVV10."}], "notes": ["Where two minima follow each other on the path, the saddle between them wasn't located. They can differ in conformation or in bonding.", "No rate is given, since the barrier or the vibrations that were calculated don't support one."], "states": {"about": "All of these are r²SCAN+rVV10's, unless a key names another method. An atom's number is its place in the cell, and a bonded neighbour is any atom within about 1.3 times the sum of the covalent radii, which at a saddle can be a mere contact. Energies count from the surface before the step, with any arriving gas far away. An imaginary wavenumber is from DFT's curvature along a direction that the optimiser's model gave, so its size is a lower limit. Where a molecule has no bound empty level, its LUMO is a state of its box. A d band's centre is taken from 10 eV below the Fermi level to 5 eV above. The dipole is the whole cell's, and is positive where its positive end is on top.", "in_order": [{"state": "the surface before the step", "is": "a minimum", "bonded_neighbours_Å": {"Ir53": "O65 2.02, 9 Ir at 2.58 to 2.84", "O65": "Ir52 2.02, Ir53 2.02, Ir49 2.03"}, "bader_charges_e": {"Ir53": 0.23, "O65": -0.84}, "work_function_eV": 5.76, "d_band_centres_from_the_fermi_level_eV": {"Ir53": -2.59}, "dipole_e_Å": -0.08}, {"state": "the arriving gas", "is": "a molecule of RuC₁₄H₁₈", "lengths_Å": {"Ru69–C86": 2.18, "Ru69–C87": 2.19, "Ru69–C90": 2.18, "Ru69–C91": 2.18, "Ru69–C92": 2.18}, "bonded_neighbours_Å": {"Ru69": "10 C at 2.18 to 2.19", "C86": "H93 1.08, C92 1.43, C87 1.43, Ru69 2.18", "C87": "C90 1.43, C86 1.43, C88 1.50, Ru69 2.19", "C90": "H99 1.08, C91 1.43, C87 1.43, Ru69 2.18", "C91": "H100 1.08, C92 1.43, C90 1.43, Ru69 2.18", "C92": "H101 1.08, C91 1.43, C86 1.43, Ru69 2.18"}, "bader_charges_e": {"Ru69": 0.66, "C86": -0.12, "C87": -0.1, "C90": -0.12, "C91": -0.11, "C92": -0.11}, "homo_lumo_gap_eV": {"r²SCAN+rVV10": 4.26}}, {"state": "the adsorbed complex", "is": "a minimum off the path, the lowest that was found with the gas whole, which may lie at another site", "energy_eV": -1.7, "lengths_Å": {"Ru69–C86": 2.21, "Ru69–C87": 2.23, "Ru69–C90": 2.17, "Ru69–C91": 2.19, "Ru69–C92": 2.17, "C91–Ir64": 2.1, "H100–Ir64": 2.41}, "bonded_neighbours_Å": {"Ir64": "C91 2.10, 9 Ir at 2.72 to 2.78", "Ru69": "H100 1.80, 10 C at 2.17 to 2.23", "C86": "H93 1.08, C92 1.41, C87 1.43, Ru69 2.21", "C87": "C90 1.41, C86 1.43, C88 1.49, Ru69 2.23", "C90": "H99 1.08, C87 1.41, C91 1.47, Ru69 2.17", "C91": "H100 1.28, C90 1.47, C92 1.47, Ir64 2.10, Ru69 2.19", "C92": "H101 1.08, C86 1.41, C91 1.47, Ru69 2.17", "H100": "C91 1.28, Ru69 1.80"}, "bader_charges_e": {"Ir64": 0.09, "Ru69": 0.73, "C86": -0.1, "C87": -0.08, "C90": -0.12, "C91": -0.19, "C92": -0.1, "H100": 0.06, "sum over the atoms from the gas": 0.39}, "work_function_eV": 3.68, "dipole_e_Å": 1.1, "other_bonds_since_the_reactants": "Ir64–C91 and Ru69–H100 formed"}, {"state": "the path's start", "is": "a minimum", "energy_eV": -0.91, "lengths_Å": {"Ru69–C86": 2.22, "Ru69–C87": 2.2, "Ru69–C90": 2.16, "Ru69–C91": 2.17, "Ru69–C92": 2.26, "Ru69–O65": 3.31, "C86–Ir53": 3.46}, "other_bonds_since_the_reactants": "Ir56–C92 and Ir56–H101 formed"}, {"state": "saddle 1", "is": "a saddle", "energy_eV": -0.68, "lengths_Å": {"Ru69–C86": 2.33, "Ru69–C87": 2.22, "Ru69–C90": 2.15, "Ru69–C91": 2.23, "Ru69–C92": 2.58, "Ru69–O65": 2.76, "C86–Ir53": 3.43}, "imaginary_wavenumber_per_cm": 271, "bonded_neighbours_Å": {"Ir53": "O65 2.04, 9 Ir at 2.59 to 2.87", "O65": "Ir49 2.04, Ir53 2.04, Ir52 2.04", "Ru69": "9 C at 2.12 to 2.33", "C86": "H93 1.08, C87 1.41, C92 1.48, Ru69 2.33", "C87": "C86 1.41, C90 1.44, C88 1.49, Ru69 2.22", "C90": "H99 1.08, C91 1.41, C87 1.44, Ru69 2.15", "C91": "H100 1.08, C90 1.41, C92 1.48, Ru69 2.23", "C92": "H101 1.13, C86 1.48, C91 1.48, Ir56 2.16"}, "bader_charges_e": {"Ir53": 0.21, "O65": -0.89, "Ru69": 0.77, "C86": -0.12, "C87": -0.09, "C90": -0.11, "C91": -0.12, "C92": -0.19, "sum over the atoms from the gas": 0.49}, "work_function_eV": 3.6, "dipole_e_Å": 1.14, "other_bonds_since_the_reactants": "Ir56–C92 formed"}, {"state": "intermediate 1", "is": "a minimum", "energy_eV": -0.94, "lengths_Å": {"Ru69–C86": 2.27, "Ru69–C87": 2.18, "Ru69–C90": 2.17, "Ru69–C91": 2.29, "Ru69–C92": 2.81, "Ru69–O65": 2.15, "C86–Ir53": 3.42}, "other_bonds_since_the_reactants": "Ir56–C92 formed"}, {"state": "intermediate 2", "is": "a minimum", "energy_eV": -1.37, "lengths_Å": {"Ru69–C86": 3.81, "Ru69–C87": 3.24, "Ru69–C90": 2.29, "Ru69–C91": 2.38, "Ru69–C92": 3.47, "Ru69–O65": 2.1, "C86–Ir53": 3.23}, "other_bonds_since_the_reactants": "Ir52–Ru69 and Ir56–C92 formed"}, {"state": "saddle 2", "is": "a saddle", "energy_eV": -1.23, "lengths_Å": {"Ru69–C86": 4.46, "Ru69–C87": 3.87, "Ru69–C90": 3.13, "Ru69–C91": 3.36, "Ru69–C92": 4.25, "Ru69–O65": 2.11, "C86–Ir53": 3.27}, "imaginary_wavenumber_per_cm": 45, "bonded_neighbours_Å": {"Ir53": "O65 2.21, 9 Ir at 2.60 to 2.84", "O65": "Ir49 2.06, Ir52 2.07, Ir53 2.21, Ru69 2.11", "Ru69": "O65 2.11, C76 2.14, C75 2.18, C70 2.18, C74 2.18, C71 2.21, Ir64 2.68, Ir52 2.68", "C86": "H93 1.08, C87 1.36, C92 1.48", "C87": "C86 1.36, C90 1.44, C88 1.49", "C90": "H99 1.08, C91 1.37, C87 1.44", "C91": "H100 1.08, C90 1.37, C92 1.47", "C92": "H101 1.10, C91 1.47, C86 1.48, Ir56 2.15"}, "bader_charges_e": {"Ir53": 0.16, "O65": -0.93, "Ru69": 0.73, "C86": -0.06, "C87": -0.02, "C90": -0.06, "C91": -0.05, "C92": -0.12, "sum over the atoms from the gas": 0.67}, "work_function_eV": 4.04, "dipole_e_Å": 0.89, "other_bonds_since_the_reactants": "Ir52–Ru69, Ir56–C92 and Ir64–Ru69 formed"}, {"state": "the path's end", "is": "a minimum", "energy_eV": -1.43, "lengths_Å": {"Ru69–C86": 4.78, "Ru69–C87": 4.21, "Ru69–C90": 3.69, "Ru69–C91": 3.98, "Ru69–C92": 4.69, "Ru69–O65": 2.03, "C86–Ir53": 3.28}, "bonded_neighbours_Å": {"Ir53": "O65 2.21, 9 Ir at 2.60 to 2.86", "O65": "Ru69 2.03, Ir49 2.07, Ir52 2.07, Ir53 2.21", "Ru69": "O65 2.03, C75 2.17, C76 2.18, C74 2.18, C71 2.21, C70 2.22, Ir64 2.51, Ir49 2.76, Ir52 2.79", "C86": "H93 1.08, C87 1.37, C92 1.48", "C87": "C86 1.37, C90 1.44, C88 1.50", "C90": "H99 1.08, C91 1.36, C87 1.44", "C91": "H100 1.08, C90 1.36, C92 1.48", "C92": "H101 1.10, C91 1.48, C86 1.48, Ir56 2.16"}, "bader_charges_e": {"Ir53": 0.16, "O65": -0.92, "Ru69": 0.73, "C86": -0.07, "C87": -0.03, "C90": -0.04, "C91": -0.04, "C92": -0.12, "sum over the atoms from the gas": 0.61}, "work_function_eV": 4.28, "dipole_e_Å": 0.76, "other_bonds_since_the_reactants": "Ir49–Ru69, Ir52–Ru69, Ir56–C92 and Ir64–Ru69 formed"}]}, "structures": {"about": "Positions in Å of the reacting groups and the atoms that hold them, with the vacuum along +z. The slab is periodic in its plane, so two bonded atoms may be printed a cell apart. The minima and saddles are r²SCAN+rVV10's.", "the path's start": "Ir49 -0.08 6.30 12.63; Ir52 1.35 3.83 12.64; Ir53 2.77 6.31 12.62; Ir56 4.05 3.91 12.75; Ir64 -1.36 3.91 12.56; O65 1.35 5.50 13.81; Ru69 2.32 3.65 16.38; C70 0.86 3.81 17.96; C71 0.25 4.38 16.80; C72 -0.34 5.75 16.65; C73 -1.87 5.69 16.55; C74 0.17 3.33 15.84; C75 0.73 2.14 16.38; C76 1.15 2.43 17.71; H77 1.07 4.35 18.88; H78 -0.04 6.37 17.49; H79 0.06 6.22 15.74; H80 -2.18 5.09 15.70; H81 -2.28 6.69 16.41; H82 -2.31 5.26 17.46; H83 -0.27 3.43 14.85; H84 0.80 1.19 15.87; H85 1.61 1.74 18.40; C86 3.80 5.16 15.72; C87 3.99 4.88 17.10; C88 3.96 5.88 18.21; C89 3.20 7.16 17.87; C90 4.30 3.49 17.21; C91 4.30 2.91 15.91; C92 4.04 3.96 14.94; H93 3.57 6.13 15.29; H94 3.53 5.41 19.10; H95 4.99 6.12 18.47; H96 2.19 6.93 17.54; H97 3.70 7.71 17.06; H98 3.15 7.82 18.74; H99 4.50 2.96 18.13; H100 4.55 1.89 15.66; H101 5.02 3.94 14.16", "saddle 1": "Ir49 -0.06 6.30 12.62; Ir52 1.35 3.82 12.66; Ir53 2.77 6.32 12.61; Ir56 4.04 3.92 12.72; Ir64 -1.36 3.91 12.55; O65 1.36 5.50 13.84; Ru69 1.83 4.05 16.14; C70 0.57 4.56 17.77; C71 -0.06 5.15 16.62; C72 -0.42 6.59 16.41; C73 -1.93 6.82 16.49; C74 -0.38 4.07 15.76; C75 0.01 2.83 16.34; C76 0.60 3.13 17.60; H77 0.92 5.11 18.63; H78 0.09 7.20 17.16; H79 -0.06 6.91 15.43; H80 -2.46 6.22 15.75; H81 -2.17 7.87 16.29; H82 -2.32 6.56 17.48; H83 -0.85 4.19 14.78; H84 -0.12 1.85 15.89; H85 0.99 2.42 18.31; C86 3.80 5.20 15.68; C87 3.69 4.86 17.05; C88 3.73 5.81 18.20; C89 3.26 7.22 17.85; C90 3.64 3.43 17.12; C91 3.72 2.91 15.81; C92 4.08 4.00 14.88; H93 3.86 6.21 15.30; H94 3.14 5.40 19.03; H95 4.76 5.85 18.56; H96 2.28 7.20 17.37; H97 3.95 7.71 17.16; H98 3.19 7.84 18.75; H99 3.59 2.85 18.03; H100 3.77 1.86 15.57; H101 5.17 3.93 14.61", "saddle 2": "Ir49 -0.05 6.31 12.63; Ir52 1.37 3.83 12.64; Ir53 2.77 6.30 12.60; Ir56 4.07 3.93 12.68; Ir64 -1.35 3.92 12.60; O65 1.26 5.43 13.96; Ru69 -0.02 4.06 14.92; C70 -0.34 4.56 17.02; C71 -1.46 5.05 16.28; C72 -1.95 6.45 16.23; C73 -3.28 6.61 16.98; C74 -2.06 3.90 15.67; C75 -1.34 2.73 16.03; C76 -0.25 3.14 16.84; H77 0.34 5.20 17.58; H78 -1.19 7.12 16.64; H79 -2.10 6.75 15.19; H80 -4.03 5.94 16.56; H81 -3.64 7.63 16.89; H82 -3.16 6.38 18.05; H83 -2.95 3.93 15.06; H84 -1.55 1.72 15.70; H85 0.50 2.48 17.25; C86 4.21 5.40 15.38; C87 3.27 5.51 16.36; C88 2.90 6.74 17.12; C89 1.96 7.66 16.32; C90 2.66 4.21 16.52; C91 3.19 3.33 15.61; C92 4.22 4.02 14.83; H93 4.92 6.18 15.12; H94 2.43 6.46 18.07; H95 3.81 7.30 17.37; H96 1.08 7.11 15.98; H97 2.46 8.03 15.43; H98 1.63 8.51 16.92; H99 2.03 3.94 17.35; H100 3.00 2.26 15.55; H101 5.19 3.52 14.94", "the path's end": "Ir49 -0.06 6.31 12.67; Ir52 1.36 3.84 12.68; Ir53 2.78 6.31 12.59; Ir56 4.07 3.94 12.71; Ir64 -1.38 3.90 12.57; O65 1.29 5.45 13.97; Ru69 -0.35 4.55 14.77; C70 -0.35 4.89 16.96; C71 -1.57 5.39 16.41; C72 -2.10 6.78 16.48; C73 -3.28 6.88 17.45; C74 -2.24 4.27 15.82; C75 -1.43 3.11 15.98; C76 -0.24 3.50 16.68; H77 0.41 5.51 17.42; H78 -1.30 7.46 16.77; H79 -2.43 7.09 15.48; H80 -4.10 6.24 17.12; H81 -3.65 7.91 17.48; H82 -2.99 6.59 18.46; H83 -3.20 4.31 15.33; H84 -1.65 2.12 15.61; H85 0.57 2.84 16.94; C86 4.30 5.48 15.38; C87 3.40 5.58 16.39; C88 3.04 6.82 17.15; C89 2.15 7.77 16.33; C90 2.84 4.27 16.61; C91 3.34 3.39 15.70; C92 4.32 4.09 14.85; H93 4.99 6.27 15.09; H94 2.53 6.55 18.08; H95 3.95 7.35 17.44; H96 1.25 7.27 15.98; H97 2.69 8.13 15.45; H98 1.86 8.64 16.92; H99 2.17 4.03 17.43; H100 3.14 2.33 15.63; H101 5.31 3.62 14.94"}, "notes_on_the_results": {"doubts": ["Ru69–C86 and Ru69–C87 parted between intermediate 1 and intermediate 2, where no saddle was located, so the saddles given are those of other parts of the step.", "The path's start lies 0.79 eV above the adsorbed complex. No path up to it was converged, so a higher saddle may lie there. Or a much easier way may start from that complex.", "Another proposed path, which might be lower, came to nothing in DFT. It reacted in another way first."]}, "run_times": ["search for the step's paths with the learned potential PET-MAD and D3(BJ), 2 runs (101 atoms): 9,065 to 10,082 s each on 16 vCPUs (AMD EPYC, Intel Xeon).", "first guesses at the step's saddles with the learned potential PET-MAD and D3(BJ), 2 runs (101 atoms): 351 to 750 s each on 16 vCPUs (AMD EPYC, Intel Xeon).", "searches for saddles and their ends with a learned potential, and not DFT, 6 runs (101 atoms): 16 to 780 s each on one shared H100.", "turning groups about their bonds, with no energies, 2 runs: 2 to 3 s each on 4 vCPUs (AMD EPYC).", "relaxations with a learned potential, and not DFT, 3 runs (101 atoms): 31 to 62 s each on one shared H100.", "checks of the proposed structures with the learned potential PET-MAD and D3(BJ), 3 runs (101 atoms): 28 to 597 s each on 8 vCPUs (AMD EPYC, Intel Xeon).", "r²SCAN+rVV10 relaxation in our DFT code, with the learned potential PET-MAD choosing the steps, 15 runs (68 to 101 atoms): 105 to 1,099 s each on 16 vCPUs (AMD EPYC, Intel Xeon).", "r²SCAN+rVV10 single point in our DFT code, with a search for lower electronic states, 21 runs (68 to 101 atoms): 637 to 4,107 s each on 16 vCPUs (AMD EPYC, AMD EPYC 9755, Intel Xeon, Intel Xeon 6975P-C).", "r²SCAN+rVV10 relaxation of a molecule in our DFT code, with the learned potential PET-MAD choosing the steps (33 atoms): 173 s on 16 vCPUs (AMD EPYC).", "r²SCAN+rVV10 single point of a molecule in our DFT code, with a search for lower electronic states (33 atoms): 54 s on 16 vCPUs (AMD EPYC).", "r²SCAN+rVV10 search for saddles and their ends in our DFT code, with the learned potential PET-MAD choosing the steps, 2 runs (101 atoms): 19,147 to 54,161 s each on 16 vCPUs (AMD EPYC, Intel Xeon).", "search for the lowest product with the learned potential PET-MAD and D3(BJ) (101 atoms): 1,053 s on 16 vCPUs (AMD EPYC).", "rev-vdW-DF2 single point of a molecule in our DFT code, with a search for lower electronic states (33 atoms): 38 s on 16 vCPUs (Intel Xeon).", "RPBE single point of a molecule in our DFT code, with a search for lower electronic states (33 atoms): 30 s on 16 vCPUs (Intel Xeon).", "rev-vdW-DF2 single point in our DFT code, with a search for lower electronic states, 5 runs (68 to 101 atoms): 321 to 902 s each on 16 vCPUs (AMD EPYC, Intel Xeon).", "RPBE single point in our DFT code, with a search for lower electronic states, 5 runs (68 to 101 atoms): 289 to 1,063 s each on 16 vCPUs (AMD EPYC, Intel Xeon).", "r²SCAN+rVV10 force constants by finite differences in our DFT code, 10 runs (33 to 101 atoms): 391 to 6,753 s each on 16 vCPUs (AMD EPYC, Intel Xeon, Intel Xeon 6975P-C).", "rev-vdW-DF2 single points on 4 structures in our DFT code, with a search for lower electronic states (101 atoms): 2,625 s on 16 vCPUs (Intel Xeon).", "RPBE single points on 4 structures in our DFT code, with a search for lower electronic states (101 atoms): 2,269 s on 16 vCPUs (Intel Xeon)."]}